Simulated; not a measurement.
{"layers_of": "CH3C", "formula": "C2H3", "series": "Only the coverage changes.", "face": "Mo₅Si₃(110)", "about": "Part of a network of reactions for the thermal atomic layer deposition of Mo5Si3 on itself. The slab was cut from the crystal at rev-vdW-DF2's lattice (a = 9.661, c = 4.905 Å), and is 6.8 Å thick, with its lowest 39% of atoms held and Si outermost. In rev-vdW-DF2 it had the lowest surface energy of 18 endings of 3 low-index faces that aren't polar, each in its smallest cell, at chemical potentials midway between those of the film's equilibria with its two neighbouring solids. In rev-vdW-DF2's tests of this slab with Cl, CO and an adatom, a finer k-mesh than the energies' moved an energy of adsorption by up to 0.01 eV (0.7%), a wider cell (where the site was the same) by 0.010 eV (0.5%), and more held layers by 0.11 eV (5.8%), where the percentages are of those energies' mean size.", "method": "Plane-wave PAW DFT in our DFT code. rev-vdW-DF2 made the structures and vibrations, from starts that learned potentials proposed, and r²SCAN+rVV10, optB88-vdW and RPBE are single points on those structures. optB88-vdW is close kin to rev-vdW-DF2, so their agreement shows little. RPBE has no dispersion, so it binds large fragments too weakly, to the slab and to each other. A star marks what is adsorbed. Energies are electronic, with no zero-point energy unless they say so. PET-MAD ran with D3 dispersion. The slab is Mo30Si24, with its lowest 21 atoms held, in a cell of 1.01 nm² by 22.5 Å, with a dipole correction. Its k-mesh is 2×2 shifted for structures and 3×3 for energies, which are extrapolated from a Gaussian smearing of 0.2 eV. Each energy had a search for lower electronic states. rev-vdW-DF2's also tested for a magnet, and the other methods have spin only where it found one. Each layer is the lowest that was found with every copy whole and touching the slab, and with no atom of the slab over about 1.8 Å from its site. It has to repeat with the cell, so an order that doesn't fit is missed. Copies may not come within bonding distance, of about 1.25 single bonds, except by metal, Si or B atoms, or as bare P. Nothing here tests a layer against breaking up, or against a compound of the film.", "known_errors": ["Against 9 binding energies of H, O and small molecules on Ru, Rh and Ir, derived from measurements, the mean absolute error was 0.33 eV (29% of the mean size) in rev-vdW-DF2, 0.49 (43%) in r²SCAN+rVV10, 0.33 (29%) in optB88-vdW and 0.29 (25%) in RPBE. In rev-vdW-DF2, all of them were too strong. RPBE's error is mostly that of NH₃ and two alkanes, which it binds too weakly or not at all. In rev-vdW-DF2, 7 differences between them of over 0.2 eV (0.61 on average) were 25% off, and 100% had the right sign. So rev-vdW-DF2 missed our pass mark (0.2 eV and 25%, with differences under 50% off and 85% right in sign). Trends between faces are barely tested. No measured case had a halogen, a precursor or a large ligand, or was on Mo or a compound.", "Against the 7 densest layers seen in vacuum on Ru and Rh, the mean absolute error was 0.10 of a layer (17% of the mean size) in rev-vdW-DF2, 0.14 (23%) in r²SCAN+rVV10, 0.10 (17%) in optB88-vdW and 0.08 (14%) in RPBE. Ours end where one more molecule binds by under 30 kT, partly at assumed temperatures, and Cl's and Br's were 56% and 31% too dense in rev-vdW-DF2, though slow sticking may limit the measured ones. Against 2 measured falls of binding with coverage on Ru, the mean absolute error was 0.18 eV (41% of the mean size) in rev-vdW-DF2, 0.15 (34%) in r²SCAN+rVV10, 0.18 (40%) in optB88-vdW and 0.07 (16%) in RPBE. So rev-vdW-DF2 met our pass mark (20% in the layers, and 0.2 eV and 50% in the falls). No measured case was of a large ligand, or on Mo or a compound.", "For 42 random fragments and faces, a search twice as long from another seed differed by 0.010 eV a copy on average over 216 counts (4% of their mean change with coverage), and 0.24 at worst, where no atom of the slab had moved by over 0.8 Å. Where one had, it was 0.037 eV a copy on average over 69 counts (11% of their mean change with coverage), and 0.23 at worst.", "In 54 random cases with no spin in the narrower cells, VASP's r²SCAN+rVV10 gave the changes in a copy's mean energy with coverage within 0.011 eV of this program's on average (2.4% of their mean size), and 0.05 eV at worst."], "search": "At each count the learned potential PET-MAD began 64 to 96 relaxations, of ordered and random arrangements and of changes to the lowest. Another learned potential also ranked the lowest, with short anneals. DFT relaxed up to 7 of each count, and a lower one may exist.", "reaction": "2 CH4(g) → CH3C* + 2.5 H2(g)", "how_to_read": "A further copy's energy is the mean for those added since the row before. Structures have z from the clean slab's highest atom, and leave out H. Distances between copies leave out H. Only the last listed copy vibrates, with everything else still, and it needn't be a typical one.", "clean_face_in_rev-vdW-DF2": {"sides_Å": [[10.04, 0.0], [-0.74, 10.01]], "repeats_of_its_smallest_cell": 3, "work_function_eV": 4.92, "highest_atoms_Å": "Mo 1.76 9.10 -2.03; Mo 5.35 5.76 -2.03; Mo 8.95 2.43 -2.03; Mo 5.74 2.58 -2.03; Mo 8.59 9.25 -2.03; Mo 2.15 5.92 -2.03; Si 4.12 0.83 -0.90; Si 6.97 7.51 -0.90; Si 0.53 4.17 -0.90; Mo 3.24 3.49 -1.02; Mo 6.84 0.16 -1.02; Mo -0.35 6.83 -1.02; Mo 1.40 1.51 -1.02; Mo 4.26 8.19 -1.02; Mo 7.85 4.85 -1.02; Si 0.16 9.18 0.00; Si 3.75 5.84 0.00; Si 7.34 2.50 0.00; Si 1.95 7.51 0.00; Si 5.55 4.17 0.00; Si 9.14 0.83 0.00"}, "layers": [{"copies": 1, "per_nm²": 1.0, "each_further_copy_eV": {"rev-vdW-DF2": 1.36, "r²SCAN+rVV10": 1.54, "optB88-vdW": 1.36, "RPBE": 2.04, "range": "0.68 eV, 43% of their mean size (0.18 eV without RPBE)", "signs": "agree"}, "in_rev-vdW-DF2": {"copies_by_their_bonds": {"C to 2 Mo and 1 Si": 1}, "bonds_to_the_slab_Å": {"C–Mo": "2.09", "C–Si": "2.00"}, "mean_bader_charge_e": -1.05, "work_function_eV": 4.73, "largest_move_of_a_slab_atom_Å": 0.14, "the_last_copy's_wavenumbers_cm-1": "144 148 197 304 403 430 961 986 1079 1335 1407 1412 2894 2953 2963", "structure_Å": "C 8.07 6.49 0.39; C 7.86 6.68 1.87"}}, {"copies": 3, "per_nm²": 3.0, "each_further_copy_eV": {"rev-vdW-DF2": 1.32, "r²SCAN+rVV10": 1.5, "optB88-vdW": 1.32, "RPBE": 2.02, "range": "0.70 eV, 45% of their mean size (0.18 eV without RPBE)", "signs": "agree"}, "mean_of_all_copies_eV": {"rev-vdW-DF2": 1.33, "r²SCAN+rVV10": 1.51, "optB88-vdW": 1.33, "RPBE": 2.03}, "in_rev-vdW-DF2": {"copies_by_their_bonds": {"C to 2 Mo and 1 Si": 3}, "bonds_to_the_slab_Å": {"C–Mo": "2.09", "C–Si": "2.01"}, "to_the_nearest_other_copy_Å": "4.79", "mean_bader_charge_e": -1.04, "work_function_eV": 4.39, "largest_move_of_a_slab_atom_Å": 0.15, "the_last_copy's_wavenumbers_cm-1": "142 146 199 304 405 437 960 988 1086 1332 1406 1409 2889 2945 2959", "structure_Å": "C 1.57 3.20 0.37; C 1.32 3.43 1.84; C 4.42 9.87 0.37; C 4.17 10.11 1.84; C 8.02 6.54 0.37; C 7.77 6.77 1.84"}}, {"copies": 4, "per_nm²": 4.0, "each_further_copy_eV": {"rev-vdW-DF2": 1.77, "r²SCAN+rVV10": 1.92, "optB88-vdW": 1.71, "RPBE": 2.21, "range": "0.50 eV, 26% of their mean size (0.21 eV without RPBE)", "signs": "agree"}, "mean_of_all_copies_eV": {"rev-vdW-DF2": 1.44, "r²SCAN+rVV10": 1.61, "optB88-vdW": 1.43, "RPBE": 2.07}, "in_rev-vdW-DF2": {"copies_by_their_bonds": {"C to 2 Mo and 1 Si": 2, "C to 1 Mo and 2 Si": 2}, "bonds_to_the_slab_Å": {"C–Mo": "2.07 to 2.33", "C–Si": "1.84 to 2.09"}, "to_the_nearest_other_copy_Å": "3.77 to 4.56", "mean_bader_charge_e": -1.3, "work_function_eV": 4.16, "largest_move_of_a_slab_atom_Å": 0.12, "the_last_copy_is_bonded": "C to 2 Mo and 1 Si", "the_last_copy's_wavenumbers_cm-1": "133 142 192 247 411 452 950 998 1098 1331 1406 1410 2886 2944 2952", "structure_Å": "C 8.11 6.46 0.43; C 7.91 6.64 1.91; C 7.59 1.03 1.01; C 7.16 0.59 2.38; C 3.44 7.37 1.01; C 3.85 7.84 2.38; C 1.66 3.12 0.42; C 1.35 3.41 1.86"}}, {"copies": 6, "per_nm²": 6.0, "each_further_copy_eV": {"rev-vdW-DF2": 1.77, "r²SCAN+rVV10": 1.95, "optB88-vdW": 1.75, "RPBE": 2.57, "range": "0.82 eV, 41% of their mean size (0.20 eV without RPBE)", "signs": "agree"}, "mean_of_all_copies_eV": {"rev-vdW-DF2": 1.55, "r²SCAN+rVV10": 1.73, "optB88-vdW": 1.54, "RPBE": 2.24}, "in_rev-vdW-DF2": {"copies_by_their_bonds": {"C to 2 Mo and 1 Si": 3, "C to 1 Mo and 2 Si": 3}, "bonds_to_the_slab_Å": {"C–Mo": "2.07 to 2.37", "C–Si": "1.83 to 2.03"}, "to_the_nearest_other_copy_Å": "3.05", "mean_bader_charge_e": -1.32, "work_function_eV": 3.93, "largest_move_of_a_slab_atom_Å": 0.23, "the_last_copy_is_bonded": "C to 1 Mo and 2 Si", "the_last_copy's_wavenumbers_cm-1": "146 178 217 308 455 562 998 1019 1141 1350 1428 1432 2912 2956 3000", "structure_Å": "C 5.19 -0.13 0.41; C 5.00 0.34 1.82; C 8.04 6.55 0.41; C 7.85 7.02 1.82; C 6.88 3.82 1.11; C 7.20 3.99 2.57; C 1.60 3.21 0.41; C 1.40 3.68 1.82; C 3.29 7.16 1.11; C 3.60 7.33 2.57; C 10.48 0.48 1.11; C 10.79 0.66 2.57"}}, {"copies": 7, "per_nm²": 7.0, "each_further_copy_eV": {"rev-vdW-DF2": 2.39, "r²SCAN+rVV10": 2.51, "optB88-vdW": 2.34, "RPBE": 3.33, "range": "0.99 eV, 37% of their mean size (0.17 eV without RPBE)", "signs": "agree"}, "mean_of_all_copies_eV": {"rev-vdW-DF2": 1.67, "r²SCAN+rVV10": 1.84, "optB88-vdW": 1.65, "RPBE": 2.39}, "in_rev-vdW-DF2": {"copies_by_their_bonds": {"C to 1 Mo and 2 Si": 4, "C to 2 Mo and 1 Si": 3}, "bonds_to_the_slab_Å": {"C–Mo": "2.05 to 2.42", "C–Si": "1.81 to 2.06"}, "to_the_nearest_other_copy_Å": "2.89 to 3.01", "mean_bader_charge_e": -1.37, "work_function_eV": 3.86, "largest_move_of_a_slab_atom_Å": 0.26, "the_last_copy_is_bonded": "C to 1 Mo and 2 Si", "the_last_copy's_wavenumbers_cm-1": "139 239 274 348 462 607 990 1017 1130 1345 1430 1440 2925 2974 3005", "structure_Å": "C 5.23 -0.07 0.41; C 5.10 0.45 1.82; C 8.09 6.57 0.40; C 7.85 7.06 1.81; C 7.10 3.81 1.09; C 7.36 4.02 2.56; C 1.47 3.16 0.40; C 0.90 3.56 1.73; C 3.22 7.38 1.13; C 3.44 7.58 2.61; C 0.43 0.44 1.11; C 0.78 0.56 2.57; C 4.01 4.34 1.14; C 3.81 4.00 2.59"}}, {"copies": 8, "per_nm²": 8.0, "each_further_copy_eV": {"rev-vdW-DF2": 2.58, "r²SCAN+rVV10": 2.72, "optB88-vdW": 2.55, "RPBE": 3.6, "range": "1.05 eV, 37% of their mean size (0.17 eV without RPBE)", "signs": "agree"}, "mean_of_all_copies_eV": {"rev-vdW-DF2": 1.78, "r²SCAN+rVV10": 1.95, "optB88-vdW": 1.76, "RPBE": 2.54}, "in_rev-vdW-DF2": {"copies_by_their_bonds": {"C to 1 Mo and 2 Si": 5, "C to 2 Mo and 1 Si": 3}, "bonds_to_the_slab_Å": {"C–Mo": "2.05 to 2.37", "C–Si": "1.80 to 2.05"}, "to_the_nearest_other_copy_Å": "2.84 to 2.96", "mean_bader_charge_e": -1.4, "work_function_eV": 3.8, "largest_move_of_a_slab_atom_Å": 0.26, "the_last_copy_is_bonded": "C to 1 Mo and 2 Si", "the_last_copy's_wavenumbers_cm-1": "172 222 281 361 466 572 990 1006 1127 1345 1429 1435 2925 2975 2990", "structure_Å": "C 5.09 -0.12 0.40; C 4.58 0.38 1.71; C 7.63 0.98 1.11; C 7.44 0.64 2.57; C 0.66 0.43 1.09; C 0.96 0.58 2.55; C 8.11 6.65 0.40; C 7.96 7.19 1.79; C 1.49 3.18 0.40; C 0.90 3.58 1.72; C 3.23 7.35 1.13; C 3.48 7.52 2.60; C 3.98 4.33 1.11; C 3.79 4.02 2.57; C 7.08 4.05 1.10; C 7.31 4.27 2.57"}}, {"copies": 9, "per_nm²": 9.0, "each_further_copy_eV": {"rev-vdW-DF2": 2.79, "r²SCAN+rVV10": 2.94, "optB88-vdW": 2.78, "RPBE": 3.89, "range": "1.11 eV, 36% of their mean size (0.16 eV without RPBE)", "signs": "agree"}, "mean_of_all_copies_eV": {"rev-vdW-DF2": 1.89, "r²SCAN+rVV10": 2.06, "optB88-vdW": 1.87, "RPBE": 2.69}, "in_rev-vdW-DF2": {"copies_by_their_bonds": {"C to 1 Mo and 2 Si": 6, "C to 2 Mo and 1 Si": 3}, "bonds_to_the_slab_Å": {"C–Mo": "2.05 to 2.28", "C–Si": "1.82 to 2.04"}, "to_the_nearest_other_copy_Å": "2.80", "mean_bader_charge_e": -1.43, "work_function_eV": 3.74, "largest_move_of_a_slab_atom_Å": 0.2, "the_last_copy_is_bonded": "C to 1 Mo and 2 Si", "the_last_copy's_wavenumbers_cm-1": "153 261 303 362 472 587 988 1011 1129 1343 1430 1443 2931 2980 2993", "structure_Å": "C 1.52 3.25 0.39; C 0.97 3.76 1.69; C 3.50 7.36 1.09; C 3.79 7.56 2.55; C 7.10 4.02 1.09; C 7.38 4.22 2.55; C 5.11 -0.08 0.39; C 4.56 0.43 1.69; C 0.65 0.68 1.09; C 0.93 0.89 2.55; C 7.96 6.59 0.39; C 7.41 7.10 1.69; C 7.61 0.97 1.09; C 7.43 0.67 2.55; C 0.42 7.64 1.09; C 0.24 7.34 2.55; C 4.01 4.30 1.09; C 3.83 4.01 2.55"}}, {"copies": 10, "per_nm²": 9.9, "each_further_copy_eV": {"rev-vdW-DF2": 4.76, "r²SCAN+rVV10": 5.0, "optB88-vdW": 4.8, "RPBE": 6.16, "range": "1.40 eV, 27% of their mean size (0.24 eV without RPBE)", "signs": "agree"}, "mean_of_all_copies_eV": {"rev-vdW-DF2": 2.18, "r²SCAN+rVV10": 2.35, "optB88-vdW": 2.17, "RPBE": 3.04}, "in_rev-vdW-DF2": {"copies_by_their_bonds": {"C to 1 Mo and 2 Si": 6, "C to 2 Mo and 1 Si": 3, "C to 2 Mo": 1}, "bonds_to_the_slab_Å": {"C–Mo": "1.99 to 2.41", "C–Si": "1.79 to 2.00"}, "to_the_nearest_other_copy_Å": "2.38 to 2.85", "mean_bader_charge_e": -1.35, "work_function_eV": 3.65, "largest_move_of_a_slab_atom_Å": 0.23, "the_last_copy_is_bonded": "C to 1 Mo and 2 Si", "the_last_copy's_wavenumbers_cm-1": "245 272 343 504 542 642 1000 1010 1116 1349 1440 1464 2923 2970 2992", "structure_Å": "C 8.60 6.00 0.69; C 8.49 6.11 2.15; C 3.50 7.26 1.12; C 3.68 7.24 2.62; C 0.70 0.77 1.05; C 0.96 1.04 2.50; C 1.50 3.27 0.36; C 0.89 3.83 1.61; C 4.98 0.04 0.31; C 4.60 0.39 1.71; C 5.98 8.43 0.33; C 6.35 8.09 1.71; C 7.71 0.98 1.12; C 7.74 0.81 2.62; C 3.93 4.25 1.05; C 3.69 3.98 2.50; C 6.92 3.85 1.17; C 6.93 3.79 2.68; C 0.58 7.83 1.17; C 0.65 7.83 2.68"}}, {"copies": 11, "per_nm²": 10.9, "each_further_copy_eV": {"rev-vdW-DF2": 5.3, "r²SCAN+rVV10": 5.49, "optB88-vdW": 5.52, "RPBE": 6.88, "range": "1.58 eV, 27% of their mean size (0.22 eV without RPBE)", "signs": "agree"}, "mean_of_all_copies_eV": {"rev-vdW-DF2": 2.46, "r²SCAN+rVV10": 2.64, "optB88-vdW": 2.47, "RPBE": 3.39}, "in_rev-vdW-DF2": {"copies_by_their_bonds": {"C to 1 Mo and 2 Si": 6, "C to 2 Mo and 1 Si": 3, "C to 2 Mo and 2 Si": 2}, "bonds_to_the_slab_Å": {"C–Mo": "2.00 to 2.55", "C–Si": "1.77 to 2.40"}, "to_the_nearest_other_copy_Å": "2.70 to 2.78", "mean_bader_charge_e": -1.39, "work_function_eV": 3.57, "largest_move_of_a_slab_atom_Å": 0.23, "the_last_copy_is_bonded": "C to 2 Mo and 2 Si", "the_last_copy's_wavenumbers_cm-1": "333 354 378 456 516 549 952 1013 1061 1328 1444 1466 3089 3148 3183", "structure_Å": "C 4.49 9.82 0.35; C 4.16 10.12 1.74; C 2.75 2.11 0.59; C 2.88 1.98 2.06; C 7.55 0.97 1.08; C 7.46 0.80 2.59; C 4.31 4.52 1.26; C 4.31 4.40 2.77; C 7.19 4.07 1.02; C 7.34 4.35 2.49; C 3.50 7.42 1.08; C 3.66 7.52 2.59; C 0.46 0.38 1.26; C 0.58 0.38 2.77; C 1.90 4.93 -0.01; C 1.58 5.09 1.46; C 0.38 7.55 1.02; C 0.11 7.38 2.49; C 7.93 6.62 0.37; C 7.32 7.19 1.63; C 9.91 2.75 -0.01; C 9.73 3.05 1.46"}}, {"copies": 12, "per_nm²": 11.9, "each_further_copy_eV": {"rev-vdW-DF2": 6.34, "r²SCAN+rVV10": 6.71, "optB88-vdW": 6.38, "RPBE": 7.87, "range": "1.53 eV, 22% of their mean size (0.37 eV without RPBE)", "signs": "agree"}, "mean_of_all_copies_eV": {"rev-vdW-DF2": 2.79, "r²SCAN+rVV10": 2.98, "optB88-vdW": 2.8, "RPBE": 3.76}, "in_rev-vdW-DF2": {"copies_by_their_bonds": {"C to 1 Mo and 2 Si": 6, "C to 2 Mo and 1 Si": 2, "C to 2 Mo": 1, "C to 3 Mo and 1 Si": 1, "C to 2 Mo and 3 Si": 1, "C to 2 Mo and 2 Si": 1}, "bonds_to_the_slab_Å": {"C–Mo": "1.99 to 2.55", "C–Si": "1.78 to 2.39"}, "to_the_nearest_other_copy_Å": "2.64 to 2.78", "mean_bader_charge_e": -1.38, "work_function_eV": 3.5, "largest_move_of_a_slab_atom_Å": 0.51, "the_last_copy_is_bonded": "C to 2 Mo and 2 Si", "the_last_copy's_wavenumbers_cm-1": "236 329 355 467 561 587 981 1018 1027 1351 1438 1462 2941 3011 3139", "structure_Å": "C 8.70 5.95 0.81; C 8.59 6.10 2.29; C 7.51 0.91 1.08; C 7.39 0.82 2.60; C 3.69 7.38 1.01; C 4.00 7.42 2.50; C 5.15 -0.19 0.26; C 4.86 0.08 1.67; C 4.34 4.46 1.29; C 4.23 4.34 2.79; C 0.72 7.77 1.22; C 0.85 7.75 2.73; C 0.47 0.51 1.20; C 0.46 0.52 2.73; C 7.14 3.85 1.13; C 7.08 3.82 2.64; C 2.73 2.14 0.57; C 2.85 1.94 2.03; C 9.73 3.10 -0.07; C 9.73 3.07 1.43; C 2.01 5.06 -0.01; C 1.63 5.11 1.45; C 7.89 8.37 0.01; C 7.12 8.16 1.32"}}], "denser_layers": "The search stopped once further copies bound over 3.5 eV more weakly than a lone one on PET-MAD. Beyond 10 in the cell further copies bind over 3.5 eV more weakly than a lone one in rev-vdW-DF2, so those rows are forced packings. A real layer may saturate well before that.", "lower_structures": ["In rev-vdW-DF2, with 9 in the cell, a start in which two copies came within bonding distance ended 0.10 eV a cell lower, so that layer is at best metastable.", "In rev-vdW-DF2, with 11 in the cell, a start in which two copies came within bonding distance ended 0.81 eV a cell lower, so that layer is at best metastable.", "In rev-vdW-DF2, with 12 in the cell, a start in which two copies came within bonding distance ended 1.91 eV a cell lower, so that layer is at best metastable."], "whether_the_methods_agree_on_further_copies": {"margin_eV": 0.05, "on_each_member's_sign": {"agree": 10, "disagree": 0}, "on_each_pair's_order": {"agree": 43, "disagree": 0, "too_close_to_tell": 2}}, "run_times": ["a search for a fragment's layers with the learned potential PET-MAD (114 atoms): 3,976 s on 16 vCPUs (Intel Xeon).", "anneals by molecular dynamics, and relaxations with a learned potential, and not DFT, 10 runs (59 to 114 atoms): 95 to 133 s each on one shared H100.", "relaxations with a learned potential, and not DFT, 10 runs (59 to 114 atoms): 1 to 2 s each on one shared H100.", "rev-vdW-DF2 relaxation of a slab in our DFT code, 44 runs (54 to 114 atoms): 20 to 838 s each on 16 vCPUs (AMD EPYC, Intel Xeon).", "rev-vdW-DF2 single point on a slab in our DFT code, with a search for lower electronic states, 12 runs (54 to 114 atoms): 14 to 626 s each on 16 vCPUs (AMD EPYC, Intel Xeon).", "r²SCAN+rVV10 single point on a slab in our DFT code, with a search for lower electronic states, 11 runs (54 to 114 atoms): 79 to 334 s each on 16 vCPUs (AMD EPYC, Intel Xeon).", "optB88-vdW single point on a slab in our DFT code, with a search for lower electronic states, 11 runs (54 to 114 atoms): 19 to 70 s each on 16 vCPUs (AMD EPYC, Intel Xeon).", "RPBE single point on a slab in our DFT code, with a search for lower electronic states, 11 runs (54 to 114 atoms): 16 to 93 s each on 16 vCPUs (AMD EPYC, Intel Xeon).", "rev-vdW-DF2 force constants of an adsorbate by finite differences in our DFT code, 10 runs (59 to 114 atoms): 232 to 659 s each on 16 vCPUs (AMD EPYC, Intel Xeon)."]}